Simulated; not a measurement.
{"formula": "V6NiRh5", "space_group": "Immm", "property": "orbital make-up of the electronic states", "method": {"name": "r²SCAN, with Löwdin's projections of the states", "program": "our DFT code", "known_error": "In our tests on 61 crystals, our DFT code and VASP agreed within 0.05 eV on a centre and 1 point on a share nine times in ten, but another choice of orbitals often changes a share by 10 to 60% of itself, and typically moves a centre by 0.1 eV, or by 0.3 for an early metal's d and 0.7 for a metal's p."}, "notes": ["Our DFT code projects the states on free atoms' orbitals, made orthogonal by Löwdin's method, and our own script averages over energy, so counts and shares are approximate.", "A shell's centre is the mean energy of the middle 80% of its filled states, over all its element's atoms, and its marks are the means around their 10% and 90% points. Its count includes its share of the bonds, so a formally empty shell has one too.", "Energies are from the Fermi level, and states are counted down to −12 eV, or −17 for V 3d. A shell may have gaps between its marks, so its centre is a mean and needn't be a level. Weight in a distant band can pull a mark far out, and the centre too.", "Densities of states are of both spins, and are converged to about 5%, except beside narrow peaks and in dips. Those at the Fermi level are averaged over about 0.1 eV, so beside a steep edge they take in its tail.", "The rest of the states lies in shells that aren't named, such as most elements' outer s, or in no orbital, as between the atoms. Most metals' empty p shells aren't projected on, so their neighbours' counts and shares take in part of that weight.", "The remaining notes are on the crystal's structure and ground state.", "r²SCAN can give a metal moments that are too large, or that the real one lacks, and can choose the wrong order."], "caution": "The crystal's structure or ground state is in some doubt; see the notes after the results.", "values": {"filled_shells": {"V 3d": {"electrons_per_atom": 3.8, "centre_eV": -1.98, "lower_mark_eV": -4.6, "upper_mark_eV": -0.3}, "Ni 3d": {"electrons_per_atom": 8.8, "centre_eV": -2.24, "lower_mark_eV": -3.9, "upper_mark_eV": -1.0}, "Rh 4d": {"electrons_per_atom": 8.2, "centre_eV": -3.3, "lower_mark_eV": -4.9, "upper_mark_eV": -1.3}}, "states_at_the_fermi_level_per_eV_per_atom": 0.75, "mean_states_per_eV_per_atom_in_ranges_from_the_fermi_level": {"−1.5 to 0 eV": 1.12, "−0.3 to 0 eV": 0.94, "0 to 0.3 eV": 0.72, "0 to 1.5 eV": 1.14}, "shares_at_the_fermi_level_percent": {"V 3d": 66, "Rh 4d": 19, "Ni 3d": 4, "the rest": 12}, "states_at_the_fermi_level_per_eV_per_atom_of_its_element": {"V 3d": 0.99, "Ni 3d": 0.32, "Rh 4d": 0.34}}, "structure": {"cell": {"a": 3.8, "b": 7.274, "c": 11.476}, "sites": [["V", "4g", 0, 0.2469, 0], ["V", "8l", 0, 0.2512, 0.338], ["Ni", "2b", 0, 0.5, 0.5], ["Rh", "2c", 0.5, 0.5, 0], ["Rh", "4i", 0, 0, 0.1601], ["Rh", "4j", 0.5, 0, 0.3305]], "relaxed_in": "r²SCAN", "starting_structure": "a calculated one from the Alexandria database"}, "ground_state": {"method": "r²SCAN", "program": "our DFT code", "energy_above_hull_meV_per_atom": 35, "magnetic_order": "antiferromagnetic", "kind_of_order_is_decided_in_this_method": false}, "notes_on_the_results": {"notes": ["Within 1.5 eV of the Fermi level the density of states, per eV and atom and averaged over about 0.1 eV, is highest (1.58) at +1.25 eV. Within 1.5 eV of the Fermi level it is lowest (0.70) at +0.10 eV.", "The remaining notes are on the crystal's structure and ground state.", "The magnetic order is undecided, since the lowest states are too close to rank with confidence.", "In its magnetic order, a distortion shifts atoms by up to 0.02 Å, which is averaged out in the structure that is given."]}, "run_times": {"this_property": ["Our DFT code, r²SCAN single point with density of states (24 atoms, 6×6×6 k-mesh, 1,210-point k-mesh for the density of states, spin-polarised): 5.3 min on 16 vCPUs (AMD EPYC)."]}}